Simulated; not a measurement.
{"formula": "CaTcO3", "space_group": "Pnma", "property": "relaxed structure and formation energy", "method": {"name": "r²SCAN", "program": "dft", "known_error": "On oxides and halides in our tests, it missed measured formation enthalpies by 0.07 eV per atom and volumes by 1% on average. Its competing phases and elements may have used any of our builds. Put on one zero, their energies agreed within 0.13 meV per atom in nine of ten, but about one magnetic run in fifty ended in another state."}, "notes": ["A learned potential took the relaxation's first steps, and DFT finished it. No distortion of lower symmetry was looked for, except any that an order of spins or orbitals brings, so the crystal may be unstable against one.", "In our tests the cohesive energies of 22 transition metals missed by 0.4 eV per atom on average, and a compound carries its elements' errors in proportion.", "The density takes Tc's mass number as 98.", "A label such as O1 counts that element's sites, in the structure's order.", "The formation energy is relative to fcc Ca, hcp Tc and O₂ molecules.", "Technetium has no stable isotope, so this crystal is radioactive.", "r²SCAN can choose the wrong magnetic order, or give one to a crystal that really has none."], "caution": "Some of these results are doubtful; see the notes after them.", "structure": {"cell": {"a": 5.559, "b": 7.723, "c": 5.397}, "sites": [["Ca", "4c", 0.0539, 0.25, 0.4869], ["Tc", "4a", 0, 0, 0], ["O", "4c", 0.4728, 0.25, 0.5925], ["O", "8d", 0.2041, 0.5476, 0.7007]], "relaxed_in": "r²SCAN", "before_relaxation": {"source": "a measured one from the Crystallography Open Database", "space_group": "Pnma", "cell": {"a": 5.533, "b": 7.722, "c": 5.411}, "sites": [["Ca", "4c", 0.044, 0.25, 0.4861], ["Tc", "4a", 0, 0, 0], ["O", "4c", 0.4768, 0.25, 0.5852], ["O", "8d", 0.2046, 0.5471, 0.7034]]}}, "values": {"formation_energy_eV_per_atom": -2.433, "energy_above_hull_meV_per_atom": 0, "cohesive_energy_eV_per_atom": 5.81, "band_gap_eV": 1.36, "gap_is_direct": false, "least_direct_gap_eV": 1.38, "density_g_per_cm3": 5.33, "volume_Å3_per_atom": 11.59, "magnetic_order": "antiferromagnetic", "kind_of_order_is_decided_in_this_method": true, "net_moment_μB_per_formula_unit": 0.0, "dimensions_of_bonding": 3, "is_polar": false, "nearest_neighbours_Å": {"Tc–O": 2.0, "Ca–O": 2.31}, "neighbours": {"Ca": "8 O at 2.31 to 2.70 Å [1 more O at 3.16 Å]", "Tc": "6 O (4 at 2.00 and 2 at 2.01 Å) [TcO₆ octahedron]", "O1": "2 Tc at 2.00 Å (150° apart) and 2 Ca at 2.31 and 2.40 Å", "O2": "2 Tc at 2.00 and 2.01 Å (150° apart) and 3 Ca (1 at 2.35, 1 at 2.58 and 1 at 2.70 Å)"}, "shortest_distances_of_other_pairs_Å": {"Ca–Tc": 3.14, "Ca–Ca": 3.78, "Tc–Tc": 3.86}, "lowest_mixture_of_other_formulas": [{"formula": "Ca2Tc3O8", "space_group": "C2/m", "share_of_atoms": 0.52, "formation_energy_eV_per_atom": -2.227, "structure_is_by_analogy": true}, {"formula": "Ca3Tc2O7", "space_group": "Cmc2_1", "share_of_atoms": 0.48, "formation_energy_eV_per_atom": -2.555, "structure_is_by_analogy": true}], "energy_above_that_mixture_meV_per_atom": -49}, "measured": ["Measured at 293 K: a = 5.533 Å, b = 7.722 Å and c = 5.411 Å (Avdeev et al., Journal of the American Chemical Society, 2011; COD 4105629). The relaxed volume is 0.2% larger. In the measured cell, the relaxed fractional coordinates put every atom within 0.06 Å of its measured place.", "The measured magnetic order is antiferromagnetic, by neutron diffraction (Avdeev et al., Journal of the American Chemical Society, 2011).", "The measured Néel temperature is about 800 K, by neutron diffraction (Avdeev et al., Journal of the American Chemical Society, 2011).", "A real order can be non-collinear, or repeat over a longer distance than any of the few arrangements that are calculated.", "Measured: volume 11.53 Å³/atom (4 K, diffraction).", "Measured: volume 11.56 Å³/atom (293 K, diffraction)."], "notes_on_the_results": {"notes": ["The hull is built from a list of measured and predicted phases of these elements, in the same method. Most of those were relaxed by a learned potential and then loosely by DFT, which in a few left the potential's cell as it was. Where a further search of such a phase's structure and magnetic order ended lower and lowers the hull, that result counts.", "Through its 8 O, Ca shares faces with 2 Tc, edges with 4 Ca and 4 Tc, and corners with 6 Ca and 2 Tc. Through its 6 O, Tc shares faces with 2 Ca, edges with 4 Ca, and corners with 2 Ca and 6 Tc (Tc–O–Tc 150°).", "Another structure of this formula, one from the Materials Project in space group R3c, lies 25 meV per atom above the crystal.", "The relaxed crystal is itself among the listed phases, one from the Materials Project, and the Materials Project or the COD lists a sample in its space group.", "The band gap is indirect, from a point near k = (0.37, 0.04, 0.36) to a point near k = (0.23, 0, 0.23). At their nearest, the two edges' k-points lie 0.23 Å⁻¹ apart. The least direct gap lies at a point near k = (0.24, 0.04, 0.24). Here k is in the reciprocal axes of the conventional cell.", "Without a U, the gap in r²SCAN of a compound with moments on an open d shell can be several times too narrow."]}, "run_times": {"relaxation_and_ground_state": ["r²SCAN single point, 17 runs: from 9 s (20 atoms, 120 k-points, light settings) to 5.4 min (40 atoms, 72 k-points, spin-polarised, light settings) on 4 vCPUs, summing to 18 min.", "r²SCAN single point, 3 runs (40 atoms, 54 k-points, spin-polarised, light settings): 3 to 4 s each on one H100 GPU, summing to 10 s.", "r²SCAN single point, 5 runs (spin-polarised): from 11 s (20 atoms, 144 k-points, light settings) to 52 s (40 atoms, 75 k-points, light settings) on 16 vCPUs, summing to 2.1 min.", "r²SCAN relaxation (20 atoms, 200 k-points, spin-polarised, 6 steps): 20 s on 16 vCPUs (AMD EPYC).", "r²SCAN relaxation, 4 runs (spin-polarised): from 54 s (20 atoms, 36 k-points, 6 steps) to 2.5 min (40 atoms, 24 k-points, 6 steps) on 4 vCPUs (Intel Xeon), summing to 6.3 min.", "r²SCAN single point with band energies, 2 runs (20 atoms, 180 k-points, spin-polarised): 14 s (bands at 15 k-points) and 20 s (bands at 102 k-points) on 16 vCPUs (AMD EPYC).", "r²SCAN single point with band energies, 3 runs (20 atoms, 180 k-points, spin-polarised): from 3 s (bands at 56 k-points) to 4 s (bands at 15 k-points) on one H100 GPU, summing to 10 s.", "r²SCAN single point with band energies (20 atoms, 180 k-points, bands at 8 k-points, spin-polarised): 29 s on 4 vCPUs (AMD EPYC 9R45).", "Together these used 2.5 vCPU-hours and 20 s of an H100."]}}